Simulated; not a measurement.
{"formula": "Ag3SF", "space_group": "C2/m", "property": "elastic stiffness", "method": {"name": "r²SCAN, from the stresses under strains of about 1% with the atoms relaxed, at 0 K", "program": "dft", "known_error": "In our tests of r²SCAN on semiconductors and insulators without moments, the bulk modulus was typically 6% from the measured one (167 crystals), and the shear modulus 4%, mostly too high (57). The strained cells have tetrahedra with Blöchl's correction."}, "notes": ["The constants are the independent ones, in Voigt's notation, with x along a and y in the plane of a and b.", "The first three moduli are a polycrystal's, as Hill's means of Reuss's and Voigt's bounds, and they give the sound speeds and the Debye temperature. The hydrostatic bulk modulus is a single crystal's, in the limit of zero pressure. The minimum conductivity is Cahill's estimate of what vibrations alone would carry in the same solid fully disordered, at high temperature, and isn't the crystal's.", "An elastically stable crystal can still have unstable vibrations.", "The remaining notes are on the crystal's structure and ground state.", "r²SCAN puts Cu's and Ag's filled d levels too high, so such a compound's gap is typically 0.6 to 1.1 eV too narrow, and can close."], "caution": "Some of these results are doubtful; see the notes after them.", "values": {"bulk_modulus_GPa": 43.9, "shear_modulus_GPa": 9.7, "young_modulus_GPa": 27.1, "poisson_ratio": 0.4, "elastically_stable": true, "elastic_constants_GPa": {"C11": 92.3, "C12": 43.9, "C13": 51.2, "C22": 63.8, "C23": 22.1, "C33": 66.9, "C44": 7.9, "C55": 17.5, "C66": 4.3, "C15": -18.7, "C25": -10.7, "C35": -10.9, "C46": -3.6}, "density_g_per_cm3": 7.21, "hydrostatic_bulk_modulus_GPa": 37.1, "bulk_modulus_bounds_GPa": [37.1, 50.8], "shear_modulus_bounds_GPa": [6.4, 13.0], "universal_anisotropy_index": 5.5, "bulk_over_shear_modulus": 4.53, "young_moduli_along_x_y_z_GPa": [37.0, 42.5, 38.4], "linear_compressibilities_along_x_y_z_per_TPa": [0.84, 13.6, 12.6], "longitudinal_sound_speed_km_per_s": 2.81, "transverse_sound_speed_km_per_s": 1.16, "mean_sound_speed_km_per_s": 1.31, "debye_temperature_K": 151, "minimum_lattice_thermal_conductivity_W_per_m_K": 0.43}, "structure": {"cell": {"a": 15.424, "b": 4.608, "c": 5.052, "beta": 106.02}, "sites": [["Ag", "4i", 0.0563, 0, 0.3018], ["Ag", "4i", 0.2459, 0, 0.6946], ["Ag", "4i", 0.4236, 0, 0.1089], ["S", "4i", 0.3875, 0, 0.5741], ["F", "4i", 0.1509, 0, 0.9446]], "relaxed_in": "r²SCAN", "starting_structure": "a calculated one from the Alexandria database"}, "ground_state": {"method": "r²SCAN", "program": "dft", "energy_above_hull_meV_per_atom": 10, "magnetic_order": "none"}, "notes_on_the_results": {"notes": ["The crystal is so anisotropic that its polycrystal's moduli are only a rough guide."]}, "run_times": {"this_property": ["r²SCAN relaxation in a fixed cell for the elastic constants, 9 runs (10 atoms, 2,028 k-points): from 44 s to 1.7 min (both of those: 6 steps) on 16 vCPUs (AMD EPYC), summing to 11 min.", "r²SCAN single point for the elastic constants (10 atoms, 2,028 k-points): 40 s on 16 vCPUs (AMD EPYC).", "Together these used 3.0 vCPU-hours."]}}